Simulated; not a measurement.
{"formula": "YZrSb", "space_group": "I4/mmm", "property": "surface energy and work function", "of": {"face": "(1 0 1)", "terminations": ["half a plane of Y, with Zr at 0.73 Å beneath it as cut", "half a plane of Y, with Sb at 0.79 Å beneath it as cut"]}, "method": {"name": "r²SCAN+rVV10 on a slab", "program": "dft", "known_error": "In our r²SCAN tests on four faces of Fe and Ni, work functions were 0.25 to 1.0 eV too low, and Fe's mean surface energy matched measurement; other magnets' are untested."}, "notes": ["Those differ slightly, which adds to the error of any difference between the runs, and can by itself fail a check.", "The slab was started in the crystal's magnetic order, and no other was tried at the face.", "The surface stress is rough: in our test on one face of a metal, it went from 0.8 to 1.9 N/m with the mesh and the thickness.", "The cut leaves half of one plane on each side, and a face that ends in a whole plane can have very different values.", "The slab's two sides differ, so its energy and stress are their means, and any pair of numbers is in the order of the terminations.", "The slab is bare and stoichiometric. A learned potential (PET-OMat) chose its cut and starting positions, from which r²SCAN+rVV10 relaxed it, with its middle held. A reconstruction may have been missed, and no other thickness was tried.", "The values leave out spin–orbit coupling.", "The remaining notes are on the crystal's structure and ground state.", "A real form can lie above another if it is made at high pressure or temperature. DFT can also misrank two forms, as r²SCAN puts rutile above anatase, and hcp Co above bcc."], "caution": "The crystal's structure or ground state is in some doubt; see the notes after the results.", "structure": {"cell": {"a": 4.261, "c": 16.618}, "sites": [["Y", "4e", 0, 0, 0.177], ["Zr", "4c", 0, 0.5, 0], ["Sb", "4e", 0, 0, 0.3676]], "relaxed_in": "r²SCAN+rVV10", "starting_structure": "a calculated one from the Materials Project", "slab": {"atoms": 36, "thickness_A": 12.4, "surface_cell": {"a": 4.26, "b": 17.16, "gamma": 90.0}}}, "values": {"mean_surface_energy_J_per_m2": 1.61, "work_function_eV": [3.29, 3.69], "mean_tensile_surface_stress_averaged_over_directions_N_per_m": 1.3, "outer_atoms_move_out_from_slab_middle_A": [{"Y": -0.1}, {"Y": -0.23}]}, "ground_state": {"method": "r²SCAN+rVV10", "program": "dft", "energy_above_hull_meV_per_atom": 14, "magnetic_order": "ferromagnetic", "kind_of_order_is_decided_in_this_method": false}, "notes_on_the_results": {"notes": ["The cut breaks 12.3 Y–Sb (3.10 to 3.17 Å), 8.2 Y–Zr (3.63 Å), 5.5 Y–Y (3.87 Å), 5.5 Zr–Sb (3.06 Å) and 5.5 Zr–Zr (3.01 Å) bonds per nm², for the two new faces together.", "Another cut of this face gives 1.56 J/m², as the mean of its two sides.", "Another cut of this face gives 1.66 J/m².", "The remaining notes are on the crystal's structure and ground state.", "The crystal lies 14 meV per atom above another structure of this formula, one from OQMD in space group P4/nmm.", "The magnetic order is undecided, since the lowest states are too close to rank with confidence. DFT often gives a metal weak moments that the real one lacks, so this one's may not be real."]}, "run_times": {"this_property": ["The learned potential PET-OMat, first guess at the structure, which DFT may not use (6 atoms): 8 s on 4 vCPUs (AMD EPYC).", "The learned potential PET-OMat, screening and relaxations of candidate slabs, 3 runs (at most 96 atoms): from 32 s (1 face) to 1.9 min (12 faces) on 16 vCPUs (AMD EPYC), summing to 3.4 min.", "r²SCAN+rVV10 relaxation in a fixed cell, 3 runs (spin-polarised, cell with vacuum): from 31 s (12 atoms, 81 k-points, 4 steps) to 2.4 min (24 atoms, 36 k-points, 5 steps) on 16 vCPUs (AMD EPYC), summing to 3.5 min.", "r²SCAN+rVV10 single point, 11 runs (spin-polarised): from 39 s (12 atoms, 169 k-points, cell with vacuum) to 8.8 min (48 atoms, 36 k-points, cell with vacuum) on 16 vCPUs, summing to 37 min.", "r²SCAN+rVV10 single point (6 atoms, 1,352 k-points): 38 s on 4 vCPUs (AMD EPYC).", "r²SCAN+rVV10 relaxation in a fixed cell, 2 runs (spin-polarised, cell with vacuum): 15 min (18 atoms, 45 k-points, 7 steps) and 41 min (48 atoms, 18 k-points, 5 steps) on 16 vCPUs (AMD EPYC).", "r²SCAN+rVV10 relaxation in a fixed cell, 2 runs (36 atoms, 27 k-points, spin-polarised, cell with vacuum): 65 min (6 steps) and 1.8 h (7 steps) on 32 vCPUs (AMD EPYC).", "r²SCAN+rVV10 relaxation in a fixed cell, with its SCF unconverged, 2 runs (36 atoms, 27 k-points, spin-polarised, cell with vacuum): 18 min and 51 min (1 step) on 16 vCPUs (AMD EPYC).", "Together these used 137 vCPU-hours.", "These runs were for 6 cuts of its faces together."]}}